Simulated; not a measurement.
{"formula": "C11H18O4", "space_group": "P2_1", "property": "relaxed structure and formation energy", "method": {"name": "r²SCAN+rVV10", "program": "dft", "known_error": "On molecular and organic crystals with hydrogen in our tests, none with a Hubbard U, it put 14 formation energies 0.1 eV per atom below their measured enthalpies, and made volumes 5% too small, on average. Its competing phases and elements may have used any of our builds. Put on one zero, their energies agreed within 0.13 meV per atom in nine of ten, but about one magnetic run in fifty ended in another state."}, "notes": ["The hull is built from a list of measured and predicted phases of these elements, in the same method. Most of those were relaxed by a learned potential and then loosely by DFT, which in a few left the potential's cell as it was.", "The formation energy leaves out zero-point energy, which matters with so much hydrogen.", "The cohesive energy is relative to free atoms, and not to free molecules.", "An organic compound can lie far above the hull and still keep, since its bonds change only over high barriers.", "The groups are judged by their atoms' distances, and leave out bonds to metals.", "A label such as C1 counts that element's sites, in the structure's order.", "The formation energy is relative to graphite, H₂ molecules and O₂ molecules.", "Our list of phases has no other structure of this formula, so none was compared.", "In a crystal of molecules, the gap in r²SCAN+rVV10 was typically 35 to 45% narrower than by G₀W₀ in our tests."], "caution": "Some of these results are doubtful; see the notes after them.", "structure": {"cell": {"a": 6.287, "b": 9.233, "c": 9.171, "beta": 90.21}, "sites": [["C", "2a", 0.0373, 0, 0.3904], ["C", "2a", 0.047, 0.1122, 0.1413], ["C", "2a", 0.0846, 0.9761, 0.2324], ["C", "2a", 0.0746, 0.408, 0.5292], ["C", "2a", 0.0809, 0.0816, 0.979], ["C", "2a", 0.3136, 0.9183, 0.2064], ["C", "2a", 0.2985, 0.0145, 0.9482], ["C", "2a", 0.3371, 0.7869, 0.3019], ["C", "2a", 0.3437, 0.8833, 0.0449], ["C", "2a", 0.3203, 0.9772, 0.7874], ["C", "2a", 0.4532, 0.6994, 0.5295], ["H", "2a", 0.0248, 0.3931, 0.8092], ["H", "2a", 0.1009, 0.0984, 0.4388], ["H", "2a", 0.0722, 0.1851, 0.9204], ["H", "2a", 0.1202, 0.6445, 0.8439], ["H", "2a", 0.1081, 0.428, 0.4151], ["H", "2a", 0.1675, 0.5508, 0.143], ["H", "2a", 0.1402, 0.3137, 0.1443], ["H", "2a", 0.1389, 0.3097, 0.5769], ["H", "2a", 0.2095, 0.8914, 0.7564], ["H", "2a", 0.2376, 0.794, 0.0151], ["H", "2a", 0.2844, 0.0713, 0.719], ["H", "2a", 0.2951, 0.6897, 0.5767], ["H", "2a", 0.4283, 1.0001, 0.2421], ["H", "2a", 0.4154, 0.0983, 0.9765], ["H", "2a", 0.4309, 0.2328, 0.389], ["H", "2a", 0.4812, 0.941, 0.7621], ["H", "2a", 0.5064, 0.8461, 0.0249], ["H", "2a", 0.5034, 0.0963, 0.5196], ["O", "2a", 0.0905, 0.4919, 0.0718], ["O", "2a", 0.1859, 0.2231, 0.1901], ["O", "2a", 0.2525, 0.6703, 0.2784], ["O", "2a", 0.4506, 0.8132, 0.4213]], "relaxed_in": "r²SCAN+rVV10", "before_relaxation": {"source": "a measured one from the Crystallography Open Database", "space_group": "P2_1", "cell": {"a": 6.853, "b": 9.445, "c": 9.306, "beta": 94.8}, "sites": [["C", "2a", 0.0279, 0, 0.3739], ["C", "2a", 0.0472, 0.1099, 0.1296], ["C", "2a", 0.0799, 0.9778, 0.2222], ["C", "2a", 0.0847, 0.4182, 0.5573], ["C", "2a", 0.0909, 0.0842, 0.9752], ["C", "2a", 0.2911, 0.9249, 0.2156], ["C", "2a", 0.2944, 0.0228, 0.9635], ["C", "2a", 0.3206, 0.7957, 0.3081], ["C", "2a", 0.331, 0.8939, 0.0596], ["C", "2a", 0.3322, 0.9895, 0.807], ["C", "2a", 0.4598, 0.7058, 0.5282], ["H", "2a", 0.0072, 0.404, 0.8206], ["H", "2a", 0.0806, 0.0789, 0.4227], ["H", "2a", 0.0828, 0.175, 0.924], ["H", "2a", 0.09, 0.6389, 0.8694], ["H", "2a", 0.1097, 0.4396, 0.4631], ["H", "2a", 0.1217, 0.5345, 0.1547], ["H", "2a", 0.1334, 0.2955, 0.155], ["H", "2a", 0.1403, 0.3382, 0.6023], ["H", "2a", 0.2409, 0.919, 0.7692], ["H", "2a", 0.2471, 0.817, 0.023], ["H", "2a", 0.3159, 0.074, 0.75], ["H", "2a", 0.3381, 0.6867, 0.5686], ["H", "2a", 0.3815, 0.9989, 0.2537], ["H", "2a", 0.3892, 0.0954, 0.9981], ["H", "2a", 0.4426, 0.2309, 0.396], ["H", "2a", 0.4633, 0.9546, 0.8037], ["H", "2a", 0.4658, 0.8637, 0.0566], ["H", "2a", 0.4988, 0.1229, 0.5207], ["O", "2a", 0.0552, 0.4914, 0.0918], ["O", "2a", 0.1682, 0.2195, 0.1912], ["O", "2a", 0.2494, 0.6821, 0.2808], ["O", "2a", 0.4337, 0.8208, 0.4275]]}}, "values": {"formation_energy_eV_per_atom": -0.33, "energy_above_hull_meV_per_atom": 156, "cohesive_energy_eV_per_atom": 4.52, "band_gap_eV": 4.91, "gap_is_direct": false, "least_direct_gap_eV": 4.95, "density_g_per_cm3": 1.34, "volume_Å3_per_atom": 8.07, "magnetic_order": "none", "covalent_groups_of_non_metals_per_formula_unit": {"C11H18O4": 1}, "dimensions_of_bonding": 0, "is_polar": true, "nearest_neighbours_Å": {"H–O": 0.98, "C–H": 1.08, "C–O": 1.22}, "neighbours": {"C1": "1 H at 1.09 Å and 2 C at 1.33 and 1.50 Å (C–C–C 123°)", "C2 and C5": "1 H at 1.10 Å, 1 O at 1.42 to 1.43 Å and 2 C at 1.53 Å", "C3, C6 and C7": "1 H at 1.09 to 1.10 Å and 3 C at 1.50 to 1.56 Å", "C4": "2 H at 1.08 and 1.09 Å (117° apart) and 1 C at 1.33 Å", "C8": "2 O at 1.22 and 1.33 Å (123° apart) and 1 C at 1.50 Å", "C9": "2 H at 1.09 and 1.10 Å (107° apart) and 2 C at 1.53 Å (C–C–C 112°)", "C10": "3 H at 1.09 Å and 1 C at 1.52 Å", "C11": "3 H at 1.09 Å and 1 O at 1.45 Å", "H1, H2, H3, H4, H5, H8, H9, H10, H11, H12, H13, H14, H15, H16, H17 and H18": "1 C at 1.08 to 1.10 Å", "H6": "1 O at 0.98 Å, facing 1 O at 1.74 Å (O–H···O 168°)", "H7": "1 O at 0.98 Å, facing 1 O at 1.80 Å (O–H···O 172°)", "O1 and O2": "1 H at 0.98 Å and 1 C at 1.42 to 1.43 Å", "O3": "1 C at 1.22 Å", "O4": "2 C at 1.33 and 1.45 Å (116° apart)"}, "lowest_mixture_of_other_formulas": [{"formula": "CH4", "space_group": "I-43m", "share_of_atoms": 0.379, "formation_energy_eV_per_atom": -0.258, "structure_is_from": "the Materials Project"}, {"formula": "H2O", "space_group": "R-3", "share_of_atoms": 0.364, "formation_energy_eV_per_atom": -1.067, "structure_is_from": "the Materials Project"}, {"formula": "C", "share_of_atoms": 0.258}], "energy_above_that_mixture_meV_per_atom": 156}, "measured": ["Measured at 295 K: a = 6.853 Å, b = 9.445 Å, c = 9.306 Å and β = 94.80° (Bihelovic et al., Organic & biomolecular chemistry, 2013; COD 7153010). The relaxed volume is 11.3% smaller. In the measured cell, the relaxed fractional coordinates put the farthest atom 0.45 Å from its measured place."], "notes_on_the_results": {"notes": ["DFT reaches this structure both by itself and after a learned potential has taken the relaxation's first steps. No distortion of lower symmetry was looked for, except any that an order of spins or orbitals brings, so the crystal may be unstable against one.", "Its volume ends 11% smaller and its cell's a ends 8% shorter than in the measured structure from which it began. The calculation leaves out thermal and zero-point expansion.", "The strongest bonds, judged by their lengths, form separate C₁₁H₁₈O₄ groups, and the shortest contact between those is H–O at 1.74 Å. Between atoms other than H it is O–O at 2.71 Å.", "No moments survive from a start with parallel spins.", "The band gap is indirect, from Γ to the zone-boundary point k = (0.5, 0, 0). The least direct gap lies at Γ. Here k is in the reciprocal axes of the conventional cell."]}, "run_times": {"relaxation_and_ground_state": ["The learned potential PET-MAD, first guess at the structure, which DFT may not use (66 atoms): 57 s on 4 vCPUs (AMD EPYC).", "r²SCAN+rVV10 single point, 2 runs (66 atoms, 16 k-points, spin-polarised): 15 to 18 s each on 16 vCPUs (AMD EPYC).", "r²SCAN+rVV10 relaxation, 5 runs (66 atoms): from 10 s (16 k-points, 2 steps) to 47 s (16 k-points, 14 steps) on 16 vCPUs (AMD EPYC), summing to 2.0 min.", "r²SCAN+rVV10 single point with band energies, 2 runs (66 atoms, 16 k-points): 20 s (bands at 36 k-points) and 30 s (bands at 56 k-points) on 16 vCPUs (AMD EPYC).", "Together these used 58 vCPU-minutes."]}}